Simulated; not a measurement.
{"formula": "Cr1.25W3.75Si3", "space_group": "I4/mcm", "property": "random alloy", "of": {"alloy": "(Cr1-xWx)5Si3", "x": 0.75}, "method": {"name": "r²SCAN on a special quasirandom cell of 64 atoms, at 0 K and without the entropy of mixing", "program": "The DFT code, and icet 4.0 for the arrangement", "known_error": "We have no test on such alloys, and in our tests on eight alloys of two metals, the mixing energy missed the measured or fitted one by 17 meV per atom on average, and by 48 in Cu–Au."}, "notes": ["In our tests on metals, r²SCAN made strong magnets' moments 14% too large on average, and gave moments to many that have no magnetic order, which can also shift a mixing energy.", "Cr is spread evenly over 2 kinds of site, though real atoms may prefer one.", "The formation energy is relative to bcc W, antiferromagnetic bcc Cr and diamond Si.", "r²SCAN puts the magnetic metals Cr, Fe and Co too low in energy beside many of their compounds, so one that has been made can seem unstable, most of all where that element is among its competing phases. In our tests, the formation energies of CoSb, Co₂P, Zr₂Co, HfCo₂, FeGe, FeSi and Cr₃Si lay about 0.1 to 0.2 eV per atom above measured ones, but those of Pt's alloys with Cr or Fe (CrPt₃, FePt, FePt₃ and Fe₃Pt) lay about as far below."], "structure": {"cell": {"a": 9.543, "c": 4.878}, "sites": [[{"Cr": 0.25, "W": 0.75}, "4b", 0, 0.5, 0.25], [{"Cr": 0.25, "W": 0.75}, "16k", 0.0757, 0.2232, 0], ["Si", "4a", 0, 0, 0.25], ["Si", "8h", 0.1668, 0.6668, 0]], "relaxed_in": "r²SCAN", "starting_structure": "one between the relaxed Cr5Si3 and W5Si3, both begun in the structure of Cr5Si3, which is a measured one from the Crystallography Open Database"}, "values": {"mixing_energy_meV_per_atom": 1.1, "interaction_parameter_eV_per_shared_site": 0.009, "formation_energy_eV_per_atom": -0.165, "net_spin_moment_μB_per_atom": null, "mean_sizes_of_spin_moments_in_atomic_spheres_μB": {"Cr": 1.86}, "density_g_per_cm3": 12.54, "volume_Å3_per_atom": 13.88, "volume_above_vegards_law_percent": 1.1}, "ground_state": {"method": "r²SCAN", "program": "dft", "energy_above_hull_meV_per_atom": 23}, "notes_on_the_results": {"notes": ["Among measured and predicted phases the hull is of W2Si (Fddd), Cr5Si3 (P6_3/mcm) and W3Si4 (I4/mmm), and lies 22 meV per atom below the end members in this structure, from which the mixing energy is taken.", "The mixing energy takes the end members on the cell's own k-points, and would be 1.2 meV per atom with them on their usual meshes. In our tests on small cells of metals, the k-points left errors of up to 4 meV per atom in the mixing energy.", "The cell's spins were started in the antiferromagnetic order that was found for Cr5Si3. No other start was tried, so a lower state may exist, and a real alloy's spins may be disordered. The mixing energy is taken from each end member's own lowest state, which for W5Si3 has no moments.", "The structure is the supercell's average, in Cr5Si3's symmetry, and the atoms lie up to 0.15 Å from its sites. A learned potential took the relaxation's first steps, and DFT finished it.", "The Cr₅Si₃ on the hull lies 29 meV per atom below a measured form, which is in space group I4/mcm (COD 1527284).", "The cell's net moment of 0.06 μB per atom doesn't count as a value, since it may depend on this one arrangement, and on how its spins were started."]}, "run_times": {"this_property": ["r²SCAN single point, 3 runs (16 atoms): from 9 s (320 k-points, light settings) to 18 s (45 k-points, spin-polarised) on 4 vCPUs, summing to 43 s.", "r²SCAN single point, 40 runs (spin-polarised): from 7 s (16 atoms, 256 k-points, light settings) to 82 s (16 atoms, 320 k-points, light settings) on 16 vCPUs, summing to 17 min.", "r²SCAN relaxation (16 atoms, 192 k-points, spin-polarised, 8 steps): 2.6 min on 4 vCPUs (Intel Xeon Platinum 8259CL).", "r²SCAN relaxation, 10 runs (16 atoms, spin-polarised): from 21 s (180 k-points, 8 steps) to 1.7 min (192 k-points, 7 steps) on 16 vCPUs (AMD EPYC), summing to 6.8 min.", "r²SCAN single point, 43 runs (16 atoms, 320 k-points, spin-polarised, light settings): 20 s to 17 min each on 16 vCPUs, summing to 3.7 h.", "r²SCAN single point, 11 runs (16 atoms, 320 k-points, spin-polarised, light settings): 4.5 to 13 min each on 32 vCPUs, summing to 69 min.", "r²SCAN single point, with its SCF unconverged, 11 runs (16 atoms, 320 k-points, spin-polarised, light settings): 6.9 to 12 min each on 16 vCPUs (AMD EPYC), summing to 1.7 h.", "r²SCAN single point with band energies (16 atoms, 540 k-points, bands at 314 k-points, spin-polarised): 54 s on 16 vCPUs (AMD EPYC).", "The learned potential PET-MAD, first guess at the structure, which DFT may not use (16 atoms): 11 s on 4 vCPUs (AMD EPYC).", "r²SCAN single point, 6 runs (16 atoms): from 12 s (45 k-points, spin-polarised) to 26 s (192 k-points, spin-polarised, light settings) on 4 vCPUs (AMD EPYC), summing to 1.7 min.", "r²SCAN single point, 3 runs: from 26 s (16 atoms, 480 k-points) to 11 min (64 atoms, 120 k-points, spin-polarised) on 16 vCPUs (AMD EPYC), summing to 13 min.", "r²SCAN relaxation, 4 runs: from 8 s (16 atoms, 81 k-points, 5 steps) to 14 min (64 atoms, 48 k-points, spin-polarised, 6 steps) on 16 vCPUs (AMD EPYC), summing to 14 min.", "r²SCAN single point with band energies (16 atoms, 192 k-points, bands at 129 k-points): 13 s on 16 vCPUs (AMD EPYC).", "The learned potential PET-OMat, relaxations of the shaken end members, with the choice of their supercell (64 atoms): 24 s on 4 vCPUs (AMD EPYC).", "icet and the learned potential PET-OMat, search for a special quasirandom structure, and its relaxation to start DFT from (64 atoms): 32 s on 4 vCPUs (AMD EPYC).", "Together these used 137 vCPU-hours.", "Its runs, timed or not, include those on its pure end members."]}}